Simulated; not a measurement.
{"formula": "Mg2Pd2Au", "space_group": "C2/m", "property": "Mössbauer parameters", "of": {"nucleus": "197Au"}, "method": {"name": "r²SCAN", "program": "dft", "known_error": "Those of linear gold(I) were 11 to 38% too small, and those of square-planar gold(III) up to 1.9 mm/s off, most of all where the measured one is near zero."}, "notes": ["Spin–orbit coupling is left out, which can move the gradients at and beside Au. In our tests it moved some heavy elements' by next to nothing, and Bi's in Bi₂Se₃ by over half.", "The line was fitted to shifts from −1.47 to +2.45 mm/s, so one outside that range may be further off."], "structure": {"cell": {"a": 8.867, "b": 4, "c": 6.263, "beta": 132.99}, "sites": [["Mg", "4i", 0.4175, 0, 0.2111], ["Pd", "4i", 0.2005, 0, 0.6126], ["Au", "2a", 0, 0, 0]], "relaxed_in": "r²SCAN", "starting_structure": "a calculated one from the Alexandria database"}, "values": {"sites": {"Au": {"isomer_shift_mm_per_s": null, "quadrupole_splitting_mm_per_s": 1.79, "Vzz_1e21_V_per_m2": 15.7, "asymmetry": 0.69, "Vzz_axis": "at 48° to its shortest bond (to Mg)"}}}, "ground_state": {"method": "r²SCAN", "program": "dft", "energy_above_hull_meV_per_atom": 81, "magnetic_order": "none"}, "notes_on_the_results": {"notes": ["The parameters are for atoms at rest. Velocities are for the γ ray of 77.3 keV. The splitting has the sign of eQVzz, for the ground level's tabulated quadrupole moment Q of +547 mb (Stone, IAEA, INDC(NDS)-0833, 2021).", "At Au the isomer shift comes out as +3.15 mm/s.", "By Löwdin's projections in the DFT code, Au's d orbitals hold 9.80 electrons, and dxy + dx²−y² − (dxz + dyz)/2 − dz² is 0.00, with z along the axis of Vzz. These counts move charge from anions to cations, so they compare only between sites with like neighbours, and to about 0.03 electron. A positive imbalance makes Vzz more positive, but uneven p orbitals, which aren't counted, often outweigh it.", "The isomer shift is against a source in Pt, from the density at the nucleus by a straight line that is fitted to the measured shifts of 12 sites. It misses those by nearly a fifth of their range, so the shift isn't given as a value."]}, "run_times": {"this_property": ["r²SCAN single point with electric field gradients (5 atoms, 5,324 k-points): 71 s on 4 vCPUs (Intel Xeon).", "r²SCAN single point with electric field gradients on a coarser k-mesh as a check (5 atoms, 2,376 k-points): 42 s on 4 vCPUs (Intel Xeon).", "r²SCAN single point (5 atoms, 1,215 k-points): 26 s on 4 vCPUs (AMD EPYC).", "Together these used 9.3 vCPU-minutes."]}}